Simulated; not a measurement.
{"formula": "YCuF5", "space_group": "C2/c", "property": "band gap", "method": {"name": "HSE06, without phonons or spin–orbit coupling", "program": "dft", "known_error": "In our tests on 44 magnetic insulators of 3d metals, HSE06 missed the measured gap, mostly an edge of absorption, by 0.7 eV on average, and was usually too wide."}, "notes": ["Excitations within a partly filled d shell can absorb light far below this gap.", "Coordinates of k are in the reciprocal axes of the conventional cell.", "The remaining notes are on the crystal's structure and ground state.", "r²SCAN can choose the wrong magnetic order, or give one to a crystal that really has none."], "values": {"band_gap_eV": 5.05, "gap_type": "direct", "valence_top_at": "zone-boundary point k = (0.5, 0.5, 0)", "conduction_bottom_at": "zone-boundary point k = (0.5, 0.5, 0)", "least_direct_gap_eV": 5.05, "sizes_of_the_largest_moments_within_atomic_spheres_μB": {"Cu": 0.83}}, "structure": {"cell": {"a": 8.7, "b": 7.006, "c": 7.213, "beta": 113.21}, "sites": [["Y", "4e", 0, 0.4404, 0.25], ["Cu", "4a", 0, 0, 0], ["F", "4e", 0, 0.1115, 0.25], ["F", "8f", 0.0156, 0.3244, 0.9635], ["F", "8f", 0.2305, 0.0389, 0.6238]], "relaxed_in": "r²SCAN", "starting_structure": "a calculated one from the Alexandria database"}, "ground_state": {"method": "r²SCAN", "program": "dft", "energy_above_hull_meV_per_atom": 61, "band_gap_eV": 1.63, "magnetic_order": "antiferromagnetic"}, "notes_on_the_results": {"notes": ["The conduction bands are as low at a point near k = (0.67, 0, −0.33), to within 0.01 eV."]}, "run_times": {"this_property": ["HSE06 single point with band energies (14 atoms, 45 k-points, bands at 8 k-points, spin-polarised): 52 s on 16 vCPUs (AMD EPYC)."]}}